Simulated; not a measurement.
{"formula": "CaAg2(CO3)2", "space_group": "R-3", "property": "point defect", "of": {"defect": "Ca vacancy"}, "method": {"name": "r²SCAN supercell at one k-point, searched from several starting structures in PBEsol, corrected for its size, and set against HSE06's band edges", "program": "VASP 6.6.1, with our DFT code for the band edges and the permittivity, and pydefect 0.10.1 for the correction"}, "notes": ["Charges from +2 to −2 were calculated, in a supercell of 66 atoms whose images lie 9.9 Å apart. There, at one mean-value k-point, away from Γ, VASP relaxed nine defect structures with PBEsol, and then, with r²SCAN, the best at each charge that the defect held. A relaxation stops, often at its first step in the second functional, once it is predicted to gain under 4 meV more in the first or 8 meV in the second, and that gain is counted. One that runs out of steps may have up to 50 meV left. The size correction (after Kumagai and Oba) uses a static permittivity of 9.0 to 10.1 by axis.", "The remaining notes are on the crystal's structure and ground state.", "r²SCAN puts Cu's and Ag's filled d levels too high, so such a compound's gap is typically 0.8 to 1.5 eV too narrow, and can close."], "caution": "Some of these results are doubtful; see the notes after them.", "values": {"stable_charges": null, "transition_levels": null, "formation_energy_with_fermi_level_at_valence_band_top_eV": null, "formation_energy_with_fermi_level_in_mid_gap_eV": null}, "structure": {"cell": {"a": 5.183, "c": 17.741}, "sites": [["Ag", "6c", 0, 0, 0.199], ["Ca", "3a", 0, 0, 0], ["C", "6c", 0, 0, 0.4143], ["O", "18f", 0.0547, 0.271, 0.5855]], "relaxed_in": "r²SCAN", "starting_structure": "a calculated one, made by putting other elements into a structure from the Materials Project or the Crystallography Open Database and relaxing it with the learned potential PET-OMat"}, "ground_state": {"method": "r²SCAN", "program": "our DFT code", "energy_above_hull_meV_per_atom": 27, "magnetic_order": "none"}, "notes_on_the_results": {"notes": ["The band edges are HSE06's, by our DFT code, 3.3 eV apart. Aligned by the mean electrostatic potential, HSE06's valence-band top lies 0.89 eV below r²SCAN's, and its conduction-band bottom 0.45 eV above r²SCAN's, whose gap is 1.95 eV with the supercell's settings. Unless it is said below, a deep level stays put while those edges move, so its depth changes by that edge's shift.", "The defect's levels aren't settled, since at a charge of 0 the whole cell rearranged. Started from the same rearrangement, the perfect supercell gains nothing that matters in PBEsol, so the rearrangement is the defect's own, and reaches too far for this cell.", "The study goes on without counting those runs of the defect, so none of the numbers below is settled. That leaves no calculated state at a charge of 0, though one there may be stable. It may lie far lower, so any formation energy below may be far too high, and any charge beyond those that were calculated is a guess. As the Fermi level rises through the gap, the defect's charge goes from 0 to −1, then −2. (0/−1) isn't settled: at a charge of 0, a state that holds its hole may be missing. (−1/−2) lies 2.19 eV above the valence-band top and 1.11 eV below the conduction-band bottom: its hole traps itself on a single Ag (one with 3 O neighbours). That comes from the closed shell's own orbital, counted from the band edge, which avoids the self-interaction that spreads such a carrier. This level moves with that edge, so HSE06's shift is no part of its depth. It isn't known whether the defect can turn positive.", "At a charge of −2, its 6 nearest O (at first 2.32 Å away) move about 0.2 Å outwards. At a charge of −1 the defect has the trapped hole. 61% of its orbital is on one Ag, with 26% in all on three O nearby. The Ag's 3 bonds to O, of 2.23 to 2.34 Å, shorten by between 0.13 and 0.16 Å. The Ag moves 0.37 Å relative to those neighbours.", "Formation energy, not settled: 0.81 eV with the Fermi level in mid-gap (2.20 eV or less at the valence-band top and −1.95 eV at the conduction-band bottom), with a chemical potential, counted from the element at 0 K, of −7.07 eV for Ca, in equilibrium with elemental Ag, solid Ag₂CO₃ from the Materials Project, solid CaCO₃ from the Materials Project and solid CO₂ from the Materials Project. By these energies the crystal can't form from O₂ at 1000 K and 1 bar (−1.10 eV for O), so, of the growths that its competing phases allow, the one that needs the least of that gas is taken, whether or not it is the best. Where the energy is below zero, the defect would form until it had moved the Fermi level. These energies put the crystal 27 meV per atom above its competing phases of other formulas, which is within the functional's error, so it is taken as level with them, which narrows the chemical potentials' range or fixes them.", "At a charge of −1 the defect can capture an electron from the conduction-band bottom, which frees 1.11 eV. Its luminescence isn't settled, since its levels aren't, so these numbers are only for information. The atoms then move, by 7.4 amu^½ Å in mass-weighted distance, and give 1.25 eV to phonons, which is more than that, so it gives off no light. Of that relaxation, 0.35 eV is the correction for the cell's size, mostly for the ions' polarisation beyond it. The motion and its forces are only those within the cell. By the forces that set off that motion, the phonons' mean energy is 65 meV, and so the Huang–Rhys factor is 19. The two states' parabolas cross 0.00 eV up, which is the classical barrier to capture without light. Any error in HSE06's gap passes into these energies.", "At a charge of +2 and 0 at least one starting structure didn't settle, or rearranged the whole cell, and is left out. At a charge of 0 or above, the vacancy's holes can bond the anions around it in many ways. So further starting structures brought those anions together, or moved one towards the empty site. The most promising new structures, if any, were also relaxed in r²SCAN, and count where it finds them clearly lower. A still lower one isn't ruled out.", "These further numbers aren't settled. A state at a charge of 0 isn't counted, since the whole cell rearranged. If it is counted, then by r²SCAN's own states, at 0, −1 and −2, without the trapped one, (0/−1) lies 0.37 eV above the valence-band top. A carrier in a wide orbital is counted from its band edge there, and moves with it from r²SCAN to HSE06. The energy of so spread a hole depends on the cell. At its one k-point, the perfect crystal's highest filled level lies 0.04 eV below the valence-band top."], "on_the_method": {"known_error": "This sort of defect wasn't checked systematically, but donors' levels deeper than 0.1 eV were 0.4 eV from measured ones on average, and anion vacancies' 0.6 eV; formation energies were 0.5 eV off for Schottky and Frenkel pairs, nearly all in halides, and a like calculation of neutral oxygen vacancies was 0.8 eV off."}}, "run_times": {"this_property": ["Our DFT code, r²SCAN single point (11 atoms, 81 k-points): 6 s on 4 vCPUs (Intel Xeon 6975P-C).", "Our DFT code, HSE06 single point with band energies (11 atoms, 81 k-points, bands at 2 k-points): 7.3 min on 16 vCPUs (AMD EPYC).", "Our DFT code, r²SCAN single point with band energies (11 atoms, 196 k-points, bands at 4 k-points): 5 s on 4 vCPUs (AMD EPYC).", "Our DFT code, r²SCAN DFPT Γ-point phonons, permittivity and Born charges with their ground state (11 atoms, 128 k-points, further k-points of its own for the field's response): 5 s on one H100 GPU.", "pydefect, finite-size charge corrections, 16 runs: 2 to 6 s each on 4 vCPUs, summing to 49 s.", "Its runs, timed or not, include those on the perfect crystal, and any on an element, but not those behind its hull of competing phases."]}}